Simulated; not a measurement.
{"material": "amorphous Y₀.₉Ba₀.₁O₀.₈₈N₀.₃₈ on 4H-SiC", "family": "amorphous insulators on GaN and silicon carbide", "design": {"channel": "4H-SiC", "host": "Y", "guest": "Ba", "share": 0.1, "nitrogen": 0.3}, "what": "one periodic stack of amorphous Y₀.₉Ba₀.₁O₀.₈₈N₀.₃₈ and 4H-SiC(0001), with two interfaces", "formula": "Ba4Y36C120H24N18O43Si120", "method": "Quenched from the melt with the learned potential PET-MAD, and partly relaxed in r²SCAN with the channel's inner planes held. The barriers use this stack's line-up, HSE06 edges for the channel, and dielectric-dependent PBE0 edges for the vibrating glass. The channel is two mirrored halves, whose backs are capped with hydrogen and face each other across a gap.", "check_against_measurements": {"summary": "Barriers for holes were compared with 18 photoemission values from three groups, mostly of simple oxides on GaN. A change of insulator within one group's values was 0.63 eV off, against 1.03 eV for predicting no change, but among the metal oxides alone it was hardly better than predicting no change. Barriers for electrons failed the same check (1.6 eV off, no better than no change), and oxynitrides, the interface's own dipole and the other properties are unchecked.", "properties": {"barrier for holes": {"bar": "missed, with an error in a change of 0.63 eV, where 0.5 was allowed and predicting no change gives 1.03", "least_change_taken_as_resolved": "0.65 eV"}}, "failed": {"barrier for electrons": "an error in a change of 1.63 eV, against a bar of 0.50 and 1.60 for predicting no change"}}, "known_limit": "Against 12 measured cases on GaN and SiC, ten of this method's conduction edges were within about 0.8 eV, as often high as low. MgO's was about 3 eV too low, and that of an oxide of Al and Ti 1.5 eV too high. So a change in the barrier for electrons between insulators was no better than predicting none.", "caveats": ["By our own rule, a cell is partly crystallised if its cations' strongest Bragg peak is over half a perfect crystal's. Glassy ones have 0.15 to 0.4 of it, and some lie between.", "The hybrid's gaps of these glasses can miss those of real films by about 2 eV either way. Silica's is 9.9 eV against a measured 8.9 (Afanas'ev and Stesmans, 2000), and MgO's barriers on GaN are 2.3 eV for holes and 0.1 for electrons, against a measured 1.2 and 2.8 (Supardan and colleagues, 2019)."], "quench_ps": 13.8, "partly_crystallised": false, "strongest_bragg_peak_of_the_cations": 0.433, "barriers_ev": {"electrons": 0.723, "holes": -0.581}, "r2scan_gap_at_one_k_point_ev": 0.347, "largest_force_left_ev_angstrom": 0.226, "structure_from_learned_potential": {"lattice_angstrom": [[9.228, 5.328, 0.0], [-9.228, 5.328, 0.0], [0.0, 0.0, 47.396]], "sites_fractional": [["Si", 0.0016, 0.5016, 0.5817], ["Si", 0.1657, 0.8357, 0.5786], ["Si", 0.9778, 0.9855, 0.5807], ["Si", 0.1651, 0.3312, 0.5809], ["Si", 0.3311, 0.6671, 0.5806], ["Si", 0.333, 0.1664, 0.5742], ["Si", 0.4966, 0.5017, 0.579], ["Si", 0.6647, 0.8322, 0.5703], ["Si", 0.5091, 0.0016, 0.5777], ["Si", 0.6621, 0.333, 0.5807], ["Si", 0.8359, 0.6635, 0.5789], ["Si", 0.8336, 0.1737, 0.5782], ["C", 0.1674, 0.6692, 0.566], ["C", 0.3375, 0.9995, 0.5652], ["C", 0.1582, 0.1587, 0.5664], ["C", 0.3308, 0.5006, 0.5659], ["C", 0.4963, 0.8294, 0.5641], ["C", 0.4988, 0.3367, 0.565], ["C", 0.6677, 0.6655, 0.5651], ["C", 0.8275, 0.0027, 0.5639], ["C", 0.6672, 0.1711, 0.5647], ["C", 0.8314, 0.4964, 0.566], ["C", 0.9973, 0.8316, 0.565], ["C", 0.0021, 0.3354, 0.5656], ["Si", 0.1662, 0.6663, 0.526], ["Si", 0.334, 0.9999, 0.525], ["Si", 0.1651, 0.165, 0.5258], ["Si", 0.3318, 0.4998, 0.5259], ["Si", 0.4983, 0.8323, 0.5242], ["Si", 0.4998, 0.334, 0.5251], ["Si", 0.6669, 0.6656, 0.5245], ["Si", 0.8336, 0.0015, 0.5242], ["Si", 0.6673, 0.1686, 0.5252], ["Si", 0.8335, 0.4989, 0.5261], ["Si", 0.9999, 0.8328, 0.5255], ["Si", 0.0008, 0.3346, 0.5259], ["C", 0.1667, 0.5, 0.5119], ["C", 0.3333, 0.8333, 0.5119], ["C", 0.1667, 1.0, 0.5119], ["C", 0.3333, 0.3333, 0.5119], ["C", 0.5, 0.6667, 0.5119], ["C", 0.5, 0.1667, 0.5119], ["C", 0.6667, 0.5, 0.5119], ["C", 0.8333, 0.8333, 0.5119], ["C", 0.6667, 1.0, 0.5119], ["C", 0.8333, 0.3333, 0.5119], ["C", 0.0, 0.6667, 0.5119], ["C", 0.0, 0.1667, 0.5119], ["Si", 0.1667, 0.5, 0.4719], ["Si", 0.3333, 0.8333, 0.4719], ["Si", 0.1667, 1.0, 0.4719], ["Si", 0.3333, 0.3333, 0.4719], ["Si", 0.5, 0.6667, 0.4719], ["Si", 0.5, 0.1667, 0.4719], ["Si", 0.6667, 0.5, 0.4719], ["Si", 0.8333, 0.8333, 0.4719], ["Si", 0.6667, 1.0, 0.4719], ["Si", 0.8333, 0.3333, 0.4719], ["Si", 0.0, 0.6667, 0.4719], ["Si", 0.0, 0.1667, 0.4719], ["C", 0.1667, 0.6667, 0.4586], ["C", 0.3333, 0.0, 0.4586], ["C", 0.1667, 0.1667, 0.4586], ["C", 0.3333, 0.5, 0.4586], ["C", 0.5, 0.8333, 0.4586], ["C", 0.5, 0.3333, 0.4586], ["C", 0.6667, 0.6667, 0.4586], ["C", 0.8333, 0.0, 0.4586], ["C", 0.6667, 0.1667, 0.4586], ["C", 0.8333, 0.5, 0.4586], ["C", 0.0, 0.8333, 0.4586], ["C", 0.0, 0.3333, 0.4586], ["Si", 0.1667, 0.6667, 0.4188], ["Si", 0.3333, 0.0, 0.4188], ["Si", 0.1667, 0.1667, 0.4188], ["Si", 0.3333, 0.5, 0.4188], ["Si", 0.5, 0.8333, 0.4188], ["Si", 0.5, 0.3333, 0.4188], ["Si", 0.6667, 0.6667, 0.4188], ["Si", 0.8333, 0.0, 0.4188], ["Si", 0.6667, 0.1667, 0.4188], ["Si", 0.8333, 0.5, 0.4188], ["Si", 0.0, 0.8333, 0.4188], ["Si", 0.0, 0.3333, 0.4188], ["C", 1.0, 0.5, 0.4057], ["C", 0.1667, 0.8333, 0.4057], ["C", 0.0, 0.0, 0.4057], ["C", 0.1667, 0.3333, 0.4057], ["C", 0.3333, 0.6667, 0.4057], ["C", 0.3333, 0.1667, 0.4057], ["C", 0.5, 0.5, 0.4057], ["C", 0.6667, 0.8333, 0.4057], ["C", 0.5, 1.0, 0.4057], ["C", 0.6667, 0.3333, 0.4057], ["C", 0.8333, 0.6667, 0.4057], ["C", 0.8333, 0.1667, 0.4057], ["Si", 1.0, 0.5, 0.3657], ["Si", 0.1667, 0.8333, 0.3657], ["Si", 0.0, 0.0, 0.3657], ["Si", 0.1667, 0.3333, 0.3657], ["Si", 0.3333, 0.6667, 0.3657], ["Si", 0.3333, 0.1667, 0.3657], ["Si", 0.5, 0.5, 0.3657], ["Si", 0.6667, 0.8333, 0.3657], ["Si", 0.5, 1.0, 0.3657], ["Si", 0.6667, 0.3333, 0.3657], ["Si", 0.8333, 0.6667, 0.3657], ["Si", 0.8333, 0.1667, 0.3657], ["C", 0.1667, 0.6667, 0.3524], ["C", 0.3333, 0.0, 0.3524], ["C", 0.1667, 0.1667, 0.3524], ["C", 0.3333, 0.5, 0.3524], ["C", 0.5, 0.8333, 0.3524], ["C", 0.5, 0.3333, 0.3524], ["C", 0.6667, 0.6667, 0.3524], ["C", 0.8333, 0.0, 0.3524], ["C", 0.6667, 0.1667, 0.3524], ["C", 0.8333, 0.5, 0.3524], ["C", 0.0, 0.8333, 0.3524], ["C", 0.0, 0.3333, 0.3524], ["H", 0.1667, 0.6667, 0.3298], ["H", 0.3333, 0.0, 0.3298], ["H", 0.1667, 0.1667, 0.3298], ["H", 0.3333, 0.5, 0.3298], ["H", 0.5, 0.8333, 0.3298], ["H", 0.5, 0.3333, 0.3298], ["H", 0.6667, 0.6667, 0.3298], ["H", 0.8333, 0.0, 0.3298], ["H", 0.6667, 0.1667, 0.3298], ["H", 0.8333, 0.5, 0.3298], ["H", 0.0, 0.8333, 0.3298], ["H", 0.0, 0.3333, 0.3298], ["Si", 0.0031, 0.502, 0.0015], ["Si", 0.1651, 0.8282, 0.9984], ["Si", 0.0056, 0.0069, 0.9987], ["Si", 0.1694, 0.3408, 0.9983], ["Si", 0.3387, 0.6689, 0.9994], ["Si", 0.3313, 0.1677, 0.9991], ["Si", 0.5041, 0.5039, 0.9988], ["Si", 0.6694, 0.8406, 0.9959], ["Si", 0.501, 0.9998, 0.0008], ["Si", 0.6649, 0.3322, 0.007], ["Si", 0.8353, 0.6742, 0.9983], ["Si", 0.8366, 0.1772, 0.9994], ["C", 0.1689, 0.6681, 0.0137], ["C", 0.3314, 0.9995, 0.0124], ["C", 0.1691, 0.1726, 0.0129], ["C", 0.3369, 0.5011, 0.0132], ["C", 0.5045, 0.8367, 0.0134], ["C", 0.4987, 0.334, 0.0134], ["C", 0.6693, 0.6725, 0.0121], ["C", 0.8363, 0.0065, 0.0116], ["C", 0.6671, 0.1673, 0.0147], ["C", 0.8334, 0.5032, 0.0123], ["C", 0.0025, 0.8364, 0.0124], ["C", 0.0027, 0.3368, 0.0138], ["Si", 0.1671, 0.6668, 0.0531], ["Si", 0.332, 0.999, 0.0526], ["Si", 0.1668, 0.1677, 0.0526], ["Si", 0.334, 0.5002, 0.0526], ["Si", 0.5011, 0.8334, 0.0527], ["Si", 0.4987, 0.3334, 0.0537], ["Si", 0.667, 0.6689, 0.0521], ["Si", 0.8337, 0.0007, 0.052], ["Si", 0.6667, 0.1657, 0.0542], ["Si", 0.8341, 0.5014, 0.0535], ["Si", 0.0004, 0.8342, 0.0524], ["Si", 0.0012, 0.3339, 0.0532], ["C", 0.1667, 0.5, 0.0663], ["C", 0.3333, 0.8333, 0.0663], ["C", 0.1667, 1.0, 0.0663], ["C", 0.3333, 0.3333, 0.0663], ["C", 0.5, 0.6667, 0.0663], ["C", 0.5, 0.1667, 0.0663], ["C", 0.6667, 0.5, 0.0663], ["C", 0.8333, 0.8333, 0.0663], ["C", 0.6667, 1.0, 0.0663], ["C", 0.8333, 0.3333, 0.0663], ["C", 0.0, 0.6667, 0.0663], ["C", 0.0, 0.1667, 0.0663], ["Si", 0.1667, 0.5, 0.1062], ["Si", 0.3333, 0.8333, 0.1062], ["Si", 0.1667, 1.0, 0.1062], ["Si", 0.3333, 0.3333, 0.1062], ["Si", 0.5, 0.6667, 0.1062], ["Si", 0.5, 0.1667, 0.1062], ["Si", 0.6667, 0.5, 0.1062], ["Si", 0.8333, 0.8333, 0.1062], ["Si", 0.6667, 1.0, 0.1062], ["Si", 0.8333, 0.3333, 0.1062], ["Si", 0.0, 0.6667, 0.1062], ["Si", 0.0, 0.1667, 0.1062], ["C", 0.1667, 0.6667, 0.1196], ["C", 0.3333, 0.0, 0.1196], ["C", 0.1667, 0.1667, 0.1196], ["C", 0.3333, 0.5, 0.1196], ["C", 0.5, 0.8333, 0.1196], ["C", 0.5, 0.3333, 0.1196], ["C", 0.6667, 0.6667, 0.1196], ["C", 0.8333, 0.0, 0.1196], ["C", 0.6667, 0.1667, 0.1196], ["C", 0.8333, 0.5, 0.1196], ["C", 0.0, 0.8333, 0.1196], ["C", 0.0, 0.3333, 0.1196], ["Si", 0.1667, 0.6667, 0.1594], ["Si", 0.3333, 0.0, 0.1594], ["Si", 0.1667, 0.1667, 0.1594], ["Si", 0.3333, 0.5, 0.1594], ["Si", 0.5, 0.8333, 0.1594], ["Si", 0.5, 0.3333, 0.1594], ["Si", 0.6667, 0.6667, 0.1594], ["Si", 0.8333, 0.0, 0.1594], ["Si", 0.6667, 0.1667, 0.1594], ["Si", 0.8333, 0.5, 0.1594], ["Si", 0.0, 0.8333, 0.1594], ["Si", 0.0, 0.3333, 0.1594], ["C", 1.0, 0.5, 0.1725], ["C", 0.1667, 0.8333, 0.1725], ["C", 0.0, 0.0, 0.1725], ["C", 0.1667, 0.3333, 0.1725], ["C", 0.3333, 0.6667, 0.1725], ["C", 0.3333, 0.1667, 0.1725], ["C", 0.5, 0.5, 0.1725], ["C", 0.6667, 0.8333, 0.1725], ["C", 0.5, 1.0, 0.1725], ["C", 0.6667, 0.3333, 0.1725], ["C", 0.8333, 0.6667, 0.1725], ["C", 0.8333, 0.1667, 0.1725], ["Si", 1.0, 0.5, 0.2125], ["Si", 0.1667, 0.8333, 0.2125], ["Si", 0.0, 0.0, 0.2125], ["Si", 0.1667, 0.3333, 0.2125], ["Si", 0.3333, 0.6667, 0.2125], ["Si", 0.3333, 0.1667, 0.2125], ["Si", 0.5, 0.5, 0.2125], ["Si", 0.6667, 0.8333, 0.2125], ["Si", 0.5, 1.0, 0.2125], ["Si", 0.6667, 0.3333, 0.2125], ["Si", 0.8333, 0.6667, 0.2125], ["Si", 0.8333, 0.1667, 0.2125], ["C", 0.1667, 0.6667, 0.2258], ["C", 0.3333, 0.0, 0.2258], ["C", 0.1667, 0.1667, 0.2258], ["C", 0.3333, 0.5, 0.2258], ["C", 0.5, 0.8333, 0.2258], ["C", 0.5, 0.3333, 0.2258], ["C", 0.6667, 0.6667, 0.2258], ["C", 0.8333, 0.0, 0.2258], ["C", 0.6667, 0.1667, 0.2258], ["C", 0.8333, 0.5, 0.2258], ["C", 0.0, 0.8333, 0.2258], ["C", 0.0, 0.3333, 0.2258], ["H", 0.1667, 0.6667, 0.2484], ["H", 0.3333, 0.0, 0.2484], ["H", 0.1667, 0.1667, 0.2484], ["H", 0.3333, 0.5, 0.2484], ["H", 0.5, 0.8333, 0.2484], ["H", 0.5, 0.3333, 0.2484], ["H", 0.6667, 0.6667, 0.2484], ["H", 0.8333, 0.0, 0.2484], ["H", 0.6667, 0.1667, 0.2484], ["H", 0.8333, 0.5, 0.2484], ["H", 0.0, 0.8333, 0.2484], ["H", 0.0, 0.3333, 0.2484], ["Y", 0.4489, 0.4002, 0.7169], ["N", 0.3105, 0.0736, 0.6581], ["O", 0.6349, 0.3234, 0.6143], ["O", 0.1726, 0.855, 0.6131], ["Y", 0.9319, 0.2966, 0.8838], ["N", 0.7243, 0.4881, 0.8069], ["Y", 0.7689, 0.0141, 0.7673], ["Y", 0.4671, 0.6843, 0.8006], ["O", 0.3304, 0.1689, 0.9648], ["O", 0.6391, 0.7704, 0.6631], ["O", 0.5737, 0.0414, 0.6655], ["O", 0.2221, 0.0522, 0.9094], ["Y", 0.4777, 0.1222, 0.7564], ["N", 0.7782, 0.1879, 0.8473], ["Ba", 0.8023, 0.5917, 0.8628], ["N", 0.4041, 0.1183, 0.8437], ["Y", 0.8257, 0.496, 0.7111], ["O", 0.6832, 0.5977, 0.7314], ["O", 0.053, 0.0873, 0.8324], ["N", 0.3317, 0.161, 0.7847], ["Y", 0.4879, 0.6422, 0.9359], ["N", 0.1463, 0.4193, 0.8622], ["O", 0.9591, 0.5797, 0.7516], ["Y", 0.8065, 0.3268, 0.8075], ["O", 0.1589, 0.3452, 0.9643], ["N", 0.9703, 0.5201, 0.8992], ["Y", 0.4214, 0.211, 0.8861], ["N", 0.6709, 0.9435, 0.7261], ["O", 0.3467, 0.682, 0.6151], ["Y", 0.3816, 0.5112, 0.8733], ["O", 0.8788, 0.1126, 0.6729], ["Y", 0.165, 0.6382, 0.8703], ["O", 0.5356, 0.4215, 0.8628], ["Y", 0.7994, 0.6607, 0.7739], ["O", 0.2836, 0.4603, 0.73], ["N", 0.9415, 0.9708, 0.6156], ["Y", 0.9672, 0.33, 0.6454], ["O", 0.8309, 0.1732, 0.6123], ["Ba", 0.7037, 0.4349, 0.9377], ["O", 0.1597, 0.3859, 0.6726], ["Y", 0.108, 0.6805, 0.7905], ["O", 0.2929, 0.9439, 0.7349], ["Y", 0.0861, 0.4253, 0.7533], ["Y", 0.1841, 0.9495, 0.6968], ["Y", 0.1356, 0.0543, 0.7571], ["O", 0.2588, 0.1851, 0.7172], ["O", 0.8267, 0.2082, 0.9663], ["Y", 0.773, 0.8105, 0.7044], ["O", 0.1659, 0.811, 0.9638], ["O", 0.9947, 0.9657, 0.7155], ["Ba", 0.8126, 0.9528, 0.8574], ["O", 0.8411, 0.6754, 0.9641], ["O", 0.9294, 0.3199, 0.72], ["Y", 0.7221, 0.1448, 0.7013], ["O", 0.0304, 0.8502, 0.784], ["O", 0.5072, 0.5169, 0.6129], ["N", 0.3435, 0.6671, 0.9647], ["N", 0.8993, 0.0888, 0.9105], ["Y", 0.5495, 0.0311, 0.8325], ["Y", 0.0127, 0.6781, 0.6436], ["Y", 0.4861, 0.3381, 0.8179], ["O", 0.5327, 0.9895, 0.6107], ["Y", 0.855, 0.8549, 0.9345], ["O", 0.5063, 0.8058, 0.8382], ["O", 0.3484, 0.3659, 0.9078], ["O", 0.6937, 0.7932, 0.7855], ["O", 0.3717, 0.4668, 0.8196], ["Y", 0.7324, 0.9775, 0.6394], ["O", 0.5173, 0.4956, 0.965], ["Ba", 0.3774, 0.7538, 0.7205], ["Y", 0.1534, 0.5962, 0.9398], ["N", 0.3233, 0.6567, 0.904], ["O", 0.514, 0.0144, 0.9669], ["Y", 0.1699, 0.1105, 0.6283], ["N", 0.1747, 0.3224, 0.6164], ["Y", 0.337, 0.0003, 0.9405], ["O", 0.7941, 0.3561, 0.6713], ["O", 0.3047, 0.6942, 0.7739], ["Y", 0.6827, 0.6071, 0.6474], ["Y", 0.0701, 0.2197, 0.7055], ["O", 0.2052, 0.7657, 0.6748], ["O", 0.4953, 0.4284, 0.6709], ["Y", 0.1864, 0.9948, 0.8231], ["Y", 0.1527, 0.1956, 0.9315], ["O", 0.6967, 0.6988, 0.9043], ["N", 0.0105, 0.5097, 0.6168], ["Y", 0.3328, 0.4989, 0.6426], ["O", 0.8375, 0.6601, 0.613], ["N", 0.6381, 0.1081, 0.787], ["N", 0.8644, 0.6755, 0.6789], ["Y", 0.3634, 0.9003, 0.6432], ["Y", 0.5546, 0.2477, 0.6567], ["O", 0.0201, 0.0135, 0.9646], ["O", 0.0192, 0.1804, 0.76], ["O", 0.5984, 0.28, 0.7197], ["O", 0.1266, 0.7632, 0.8349], ["Y", 0.6939, 0.0561, 0.9359], ["Y", 0.1288, 0.3175, 0.8213], ["N", 0.677, 0.8518, 0.9596], ["O", 0.5503, 0.1496, 0.9152], ["N", 0.0389, 0.4392, 0.7983]]}, "structure_after_r2scan": {"lattice_angstrom": [[9.228, 5.328, 0.0], [-9.228, 5.328, 0.0], [0.0, 0.0, 47.396]], "sites_fractional": [["Si", 0.0007, 0.4958, 0.5821], ["Si", 0.1649, 0.8291, 0.5781], ["Si", 0.9892, 0.9889, 0.5815], ["Si", 0.1677, 0.3294, 0.5801], ["Si", 0.3319, 0.6638, 0.58], ["Si", 0.3303, 0.165, 0.5712], ["Si", 0.4962, 0.5005, 0.5784], ["Si", 0.6662, 0.8322, 0.5701], ["Si", 0.5037, 0.0083, 0.5779], ["Si", 0.6656, 0.3356, 0.5801], ["Si", 0.8374, 0.6647, 0.5788], ["Si", 0.8308, 0.1666, 0.5792], ["C", 0.167, 0.6636, 0.5656], ["C", 0.3327, 0.9986, 0.5645], ["C", 0.1601, 0.1591, 0.5655], ["C", 0.3319, 0.4997, 0.5651], ["C", 0.4982, 0.8343, 0.5658], ["C", 0.4984, 0.334, 0.5651], ["C", 0.6673, 0.6645, 0.565], ["C", 0.8319, 0.0005, 0.5646], ["C", 0.6681, 0.171, 0.565], ["C", 0.8332, 0.4975, 0.5659], ["C", 0.9994, 0.8314, 0.5651], ["C", 0.0002, 0.3301, 0.5662], ["Si", 0.1655, 0.6643, 0.526], ["Si", 0.3329, 0.9994, 0.5244], ["Si", 0.1647, 0.1647, 0.525], ["Si", 0.3319, 0.4998, 0.5256], ["Si", 0.4991, 0.8335, 0.5247], ["Si", 0.5, 0.3338, 0.5247], ["Si", 0.6671, 0.6659, 0.5245], ["Si", 0.8339, 0.0007, 0.5246], ["Si", 0.668, 0.1688, 0.5255], ["Si", 0.8345, 0.4992, 0.5261], ["Si", 0.0001, 0.8327, 0.5257], ["Si", 0.0001, 0.3337, 0.5263], ["C", 0.1667, 0.5, 0.5119], ["C", 0.3333, 0.8333, 0.5119], ["C", 0.1667, 1.0, 0.5119], ["C", 0.3333, 0.3333, 0.5119], ["C", 0.5, 0.6667, 0.5119], ["C", 0.5, 0.1667, 0.5119], ["C", 0.6667, 0.5, 0.5119], ["C", 0.8333, 0.8333, 0.5119], ["C", 0.6667, 1.0, 0.5119], ["C", 0.8333, 0.3333, 0.5119], ["C", 0.0, 0.6667, 0.5119], ["C", 0.0, 0.1667, 0.5119], ["Si", 0.1667, 0.5, 0.4719], ["Si", 0.3333, 0.8333, 0.4719], ["Si", 0.1667, 1.0, 0.4719], ["Si", 0.3333, 0.3333, 0.4719], ["Si", 0.5, 0.6667, 0.4719], ["Si", 0.5, 0.1667, 0.4719], ["Si", 0.6667, 0.5, 0.4719], ["Si", 0.8333, 0.8333, 0.4719], ["Si", 0.6667, 1.0, 0.4719], ["Si", 0.8333, 0.3333, 0.4719], ["Si", 0.0, 0.6667, 0.4719], ["Si", 0.0, 0.1667, 0.4719], ["C", 0.1667, 0.6667, 0.4586], ["C", 0.3333, 0.0, 0.4586], ["C", 0.1667, 0.1667, 0.4586], ["C", 0.3333, 0.5, 0.4586], ["C", 0.5, 0.8333, 0.4586], ["C", 0.5, 0.3333, 0.4586], ["C", 0.6667, 0.6667, 0.4586], ["C", 0.8333, 0.0, 0.4586], ["C", 0.6667, 0.1667, 0.4586], ["C", 0.8333, 0.5, 0.4586], ["C", 0.0, 0.8333, 0.4586], ["C", 0.0, 0.3333, 0.4586], ["Si", 0.1667, 0.6667, 0.4188], ["Si", 0.3333, 0.0, 0.4188], ["Si", 0.1667, 0.1667, 0.4188], ["Si", 0.3333, 0.5, 0.4188], ["Si", 0.5, 0.8333, 0.4188], ["Si", 0.5, 0.3333, 0.4188], ["Si", 0.6667, 0.6667, 0.4188], ["Si", 0.8333, 0.0, 0.4188], ["Si", 0.6667, 0.1667, 0.4188], ["Si", 0.8333, 0.5, 0.4188], ["Si", 0.0, 0.8333, 0.4188], ["Si", 0.0, 0.3333, 0.4188], ["C", 1.0, 0.5, 0.4057], ["C", 0.1667, 0.8333, 0.4057], ["C", 0.0, 0.0, 0.4057], ["C", 0.1667, 0.3333, 0.4057], ["C", 0.3333, 0.6667, 0.4057], ["C", 0.3333, 0.1667, 0.4057], ["C", 0.5, 0.5, 0.4057], ["C", 0.6667, 0.8333, 0.4057], ["C", 0.5, 1.0, 0.4057], ["C", 0.6667, 0.3333, 0.4057], ["C", 0.8333, 0.6667, 0.4057], ["C", 0.8333, 0.1667, 0.4057], ["Si", 1.0, 0.5, 0.3657], ["Si", 0.1667, 0.8333, 0.3657], ["Si", 0.0, 0.0, 0.3657], ["Si", 0.1667, 0.3333, 0.3657], ["Si", 0.3333, 0.6667, 0.3657], ["Si", 0.3333, 0.1667, 0.3657], ["Si", 0.5, 0.5, 0.3657], ["Si", 0.6667, 0.8333, 0.3657], ["Si", 0.5, 1.0, 0.3657], ["Si", 0.6667, 0.3333, 0.3657], ["Si", 0.8333, 0.6667, 0.3657], ["Si", 0.8333, 0.1667, 0.3657], ["C", 0.1667, 0.6667, 0.3524], ["C", 0.3333, 0.0, 0.3524], ["C", 0.1667, 0.1667, 0.3524], ["C", 0.3333, 0.5, 0.3524], ["C", 0.5, 0.8333, 0.3524], ["C", 0.5, 0.3333, 0.3524], ["C", 0.6667, 0.6667, 0.3524], ["C", 0.8333, 0.0, 0.3524], ["C", 0.6667, 0.1667, 0.3524], ["C", 0.8333, 0.5, 0.3524], ["C", 0.0, 0.8333, 0.3524], ["C", 0.0, 0.3333, 0.3524], ["H", 0.1667, 0.6667, 0.3298], ["H", 0.3333, 0.0, 0.3298], ["H", 0.1667, 0.1667, 0.3298], ["H", 0.3333, 0.5, 0.3298], ["H", 0.5, 0.8333, 0.3298], ["H", 0.5, 0.3333, 0.3298], ["H", 0.6667, 0.6667, 0.3298], ["H", 0.8333, 0.0, 0.3298], ["H", 0.6667, 0.1667, 0.3298], ["H", 0.8333, 0.5, 0.3298], ["H", 0.0, 0.8333, 0.3298], ["H", 0.0, 0.3333, 0.3298], ["Si", 0.0038, 0.5008, 0.0076], ["Si", 0.1616, 0.8277, 0.9982], ["Si", 0.0043, 0.0043, 0.9985], ["Si", 0.1705, 0.3376, 0.9979], ["Si", 0.3353, 0.6669, 0.9985], ["Si", 0.331, 0.1656, 0.9988], ["Si", 0.5013, 0.5045, 0.9991], ["Si", 0.6681, 0.8396, 0.9959], ["Si", 0.4998, 0.9978, 0.0008], ["Si", 0.6643, 0.3297, 0.0082], ["Si", 0.8323, 0.6713, 0.9977], ["Si", 0.8354, 0.1751, 0.9993], ["C", 0.1678, 0.6685, 0.0138], ["C", 0.3304, 0.9978, 0.0122], ["C", 0.1687, 0.1702, 0.0127], ["C", 0.3344, 0.5003, 0.0131], ["C", 0.5017, 0.8339, 0.013], ["C", 0.4991, 0.3337, 0.0128], ["C", 0.6682, 0.6709, 0.0121], ["C", 0.8358, 0.0056, 0.0114], ["C", 0.6664, 0.1655, 0.0148], ["C", 0.8335, 0.5013, 0.0123], ["C", 0.9992, 0.8335, 0.0123], ["C", 0.0031, 0.3347, 0.0138], ["Si", 0.1678, 0.6675, 0.0537], ["Si", 0.3314, 0.9987, 0.0523], ["Si", 0.1671, 0.1672, 0.0523], ["Si", 0.334, 0.5003, 0.0524], ["Si", 0.5007, 0.8325, 0.0524], ["Si", 0.4985, 0.3328, 0.0536], ["Si", 0.667, 0.6694, 0.0519], ["Si", 0.8334, 0.0004, 0.0518], ["Si", 0.666, 0.165, 0.0543], ["Si", 0.8334, 0.5012, 0.0544], ["Si", 0.9996, 0.8341, 0.0522], ["Si", 0.0015, 0.3329, 0.0537], ["C", 0.1667, 0.5, 0.0663], ["C", 0.3333, 0.8333, 0.0663], ["C", 0.1667, 1.0, 0.0663], ["C", 0.3333, 0.3333, 0.0663], ["C", 0.5, 0.6667, 0.0663], ["C", 0.5, 0.1667, 0.0663], ["C", 0.6667, 0.5, 0.0663], ["C", 0.8333, 0.8333, 0.0663], ["C", 0.6667, 1.0, 0.0663], ["C", 0.8333, 0.3333, 0.0663], ["C", 0.0, 0.6667, 0.0663], ["C", 0.0, 0.1667, 0.0663], ["Si", 0.1667, 0.5, 0.1062], ["Si", 0.3333, 0.8333, 0.1062], ["Si", 0.1667, 1.0, 0.1062], ["Si", 0.3333, 0.3333, 0.1062], ["Si", 0.5, 0.6667, 0.1062], ["Si", 0.5, 0.1667, 0.1062], ["Si", 0.6667, 0.5, 0.1062], ["Si", 0.8333, 0.8333, 0.1062], ["Si", 0.6667, 1.0, 0.1062], ["Si", 0.8333, 0.3333, 0.1062], ["Si", 0.0, 0.6667, 0.1062], ["Si", 0.0, 0.1667, 0.1062], ["C", 0.1667, 0.6667, 0.1196], ["C", 0.3333, 0.0, 0.1196], ["C", 0.1667, 0.1667, 0.1196], ["C", 0.3333, 0.5, 0.1196], ["C", 0.5, 0.8333, 0.1196], ["C", 0.5, 0.3333, 0.1196], ["C", 0.6667, 0.6667, 0.1196], ["C", 0.8333, 0.0, 0.1196], ["C", 0.6667, 0.1667, 0.1196], ["C", 0.8333, 0.5, 0.1196], ["C", 0.0, 0.8333, 0.1196], ["C", 0.0, 0.3333, 0.1196], ["Si", 0.1667, 0.6667, 0.1594], ["Si", 0.3333, 0.0, 0.1594], ["Si", 0.1667, 0.1667, 0.1594], ["Si", 0.3333, 0.5, 0.1594], ["Si", 0.5, 0.8333, 0.1594], ["Si", 0.5, 0.3333, 0.1594], ["Si", 0.6667, 0.6667, 0.1594], ["Si", 0.8333, 0.0, 0.1594], ["Si", 0.6667, 0.1667, 0.1594], ["Si", 0.8333, 0.5, 0.1594], ["Si", 0.0, 0.8333, 0.1594], ["Si", 0.0, 0.3333, 0.1594], ["C", 1.0, 0.5, 0.1725], ["C", 0.1667, 0.8333, 0.1725], ["C", 0.0, 0.0, 0.1725], ["C", 0.1667, 0.3333, 0.1725], ["C", 0.3333, 0.6667, 0.1725], ["C", 0.3333, 0.1667, 0.1725], ["C", 0.5, 0.5, 0.1725], ["C", 0.6667, 0.8333, 0.1725], ["C", 0.5, 1.0, 0.1725], ["C", 0.6667, 0.3333, 0.1725], ["C", 0.8333, 0.6667, 0.1725], ["C", 0.8333, 0.1667, 0.1725], ["Si", 1.0, 0.5, 0.2125], ["Si", 0.1667, 0.8333, 0.2125], ["Si", 0.0, 0.0, 0.2125], ["Si", 0.1667, 0.3333, 0.2125], ["Si", 0.3333, 0.6667, 0.2125], ["Si", 0.3333, 0.1667, 0.2125], ["Si", 0.5, 0.5, 0.2125], ["Si", 0.6667, 0.8333, 0.2125], ["Si", 0.5, 1.0, 0.2125], ["Si", 0.6667, 0.3333, 0.2125], ["Si", 0.8333, 0.6667, 0.2125], ["Si", 0.8333, 0.1667, 0.2125], ["C", 0.1667, 0.6667, 0.2258], ["C", 0.3333, 0.0, 0.2258], ["C", 0.1667, 0.1667, 0.2258], ["C", 0.3333, 0.5, 0.2258], ["C", 0.5, 0.8333, 0.2258], ["C", 0.5, 0.3333, 0.2258], ["C", 0.6667, 0.6667, 0.2258], ["C", 0.8333, 0.0, 0.2258], ["C", 0.6667, 0.1667, 0.2258], ["C", 0.8333, 0.5, 0.2258], ["C", 0.0, 0.8333, 0.2258], ["C", 0.0, 0.3333, 0.2258], ["H", 0.1667, 0.6667, 0.2484], ["H", 0.3333, 0.0, 0.2484], ["H", 0.1667, 0.1667, 0.2484], ["H", 0.3333, 0.5, 0.2484], ["H", 0.5, 0.8333, 0.2484], ["H", 0.5, 0.3333, 0.2484], ["H", 0.6667, 0.6667, 0.2484], ["H", 0.8333, 0.0, 0.2484], ["H", 0.6667, 0.1667, 0.2484], ["H", 0.8333, 0.5, 0.2484], ["H", 0.0, 0.8333, 0.2484], ["H", 0.0, 0.3333, 0.2484], ["Y", 0.4396, 0.3508, 0.7142], ["N", 0.298, 0.0371, 0.657], ["O", 0.6441, 0.3399, 0.614], ["O", 0.1743, 0.8282, 0.6119], ["Y", 0.9382, 0.2782, 0.8821], ["N", 0.7224, 0.4428, 0.8057], ["Y", 0.76, 0.9645, 0.767], ["Y", 0.4454, 0.6392, 0.7986], ["O", 0.3334, 0.1664, 0.9644], ["O", 0.6391, 0.7235, 0.6616], ["O", 0.5704, 0.9872, 0.664], ["O", 0.2179, 0.0364, 0.9099], ["Y", 0.473, 0.0789, 0.7568], ["N", 0.7755, 0.1494, 0.8473], ["Ba", 0.82, 0.5673, 0.8585], ["N", 0.401, 0.0784, 0.843], ["Y", 0.815, 0.4473, 0.7106], ["O", 0.6729, 0.55, 0.7301], ["O", 0.0548, 0.0517, 0.833], ["N", 0.3252, 0.1194, 0.7845], ["Y", 0.4813, 0.6491, 0.9364], ["N", 0.1595, 0.3847, 0.8626], ["O", 0.9454, 0.5331, 0.7511], ["Y", 0.8012, 0.2788, 0.8069], ["O", 0.1561, 0.3352, 0.964], ["N", 0.9861, 0.5066, 0.8934], ["Y", 0.4142, 0.1772, 0.8841], ["N", 0.6684, 0.9026, 0.7254], ["O", 0.352, 0.6739, 0.6146], ["Y", 0.3957, 0.4877, 0.8736], ["O", 0.8842, 0.0746, 0.672], ["Y", 0.1891, 0.6159, 0.8636], ["O", 0.5384, 0.3911, 0.8625], ["Y", 0.7856, 0.6145, 0.7727], ["O", 0.2692, 0.4089, 0.727], ["N", 0.9588, 0.9759, 0.6164], ["Y", 0.9582, 0.307, 0.6453], ["O", 0.8145, 0.1485, 0.6134], ["Ba", 0.648, 0.434, 0.9313], ["O", 0.1583, 0.3127, 0.6693], ["Y", 0.094, 0.6381, 0.7882], ["O", 0.2913, 0.9005, 0.7351], ["Y", 0.0826, 0.3897, 0.7528], ["Y", 0.1852, 0.9126, 0.697], ["Y", 0.1284, 0.012, 0.7568], ["O", 0.2522, 0.1388, 0.7173], ["O", 0.829, 0.2136, 0.9666], ["Y", 0.7688, 0.76, 0.7028], ["O", 0.1573, 0.8062, 0.964], ["O", 0.9906, 0.9208, 0.7144], ["Ba", 0.8237, 0.9335, 0.8605], ["O", 0.8317, 0.6611, 0.9636], ["O", 0.9271, 0.2876, 0.7174], ["Y", 0.7126, 0.1017, 0.7005], ["O", 0.0141, 0.8067, 0.7825], ["O", 0.5051, 0.5136, 0.6122], ["N", 0.3237, 0.6606, 0.9639], ["N", 0.8981, 0.0738, 0.911], ["Y", 0.5413, 0.9864, 0.8333], ["Y", 0.0133, 0.6697, 0.6426], ["Y", 0.4855, 0.2997, 0.8171], ["O", 0.5046, 0.0228, 0.6116], ["Y", 0.8514, 0.8482, 0.935], ["O", 0.4368, 0.7403, 0.8372], ["O", 0.3677, 0.3529, 0.9096], ["O", 0.6739, 0.7424, 0.7857], ["O", 0.3735, 0.4289, 0.8177], ["Y", 0.7471, 0.939, 0.6399], ["O", 0.5055, 0.4971, 0.9653], ["Ba", 0.3777, 0.7155, 0.7188], ["Y", 0.148, 0.5916, 0.9329], ["N", 0.3252, 0.6463, 0.9027], ["O", 0.5175, 0.0155, 0.9671], ["Y", 0.149, 0.124, 0.6414], ["N", 0.1822, 0.3177, 0.615], ["Y", 0.3355, 0.9902, 0.9411], ["O", 0.7705, 0.2999, 0.67], ["O", 0.2825, 0.6352, 0.77], ["Y", 0.6739, 0.5459, 0.6456], ["Y", 0.0615, 0.1771, 0.7076], ["O", 0.2016, 0.7268, 0.6743], ["O", 0.4802, 0.3786, 0.6683], ["Y", 0.1836, 0.9568, 0.8218], ["Y", 0.159, 0.1884, 0.9315], ["O", 0.6862, 0.6796, 0.906], ["N", 0.0026, 0.4903, 0.6176], ["Y", 0.337, 0.4854, 0.6427], ["O", 0.8387, 0.6616, 0.6128], ["N", 0.6275, 0.0548, 0.7878], ["N", 0.8554, 0.6277, 0.6782], ["Y", 0.3561, 0.8596, 0.6419], ["Y", 0.5453, 0.1887, 0.6498], ["O", 0.019, 0.0067, 0.9645], ["O", 0.0096, 0.1376, 0.7582], ["O", 0.5946, 0.2335, 0.7211], ["O", 0.1101, 0.723, 0.8325], ["Y", 0.6983, 0.0595, 0.9359], ["Y", 0.1331, 0.282, 0.8215], ["N", 0.6743, 0.8516, 0.9596], ["O", 0.5422, 0.1293, 0.9145], ["N", 0.0361, 0.3995, 0.7988]]}, "definitions": "The barrier for holes is the channel's valence edge less the insulator's, and that for electrons is the insulator's conduction edge less the channel's. By our own rule, the glass's valence edge passes over one filled level for every 20 anions, which in oxides usually puts it 0.2 to 0.7 eV under the highest, and with nitrogen can put it further. Its conduction edge passes over up to as many empty levels that are spread over fewer than ten atoms.", "run_times": ["r²SCAN and HSE06 on the channel's crystal (8 atoms): 8 s on 16 vCPUs (Intel Xeon).", "melt, quench and vibrations of the glass with PET-MAD, 6 runs (95 atoms): 1,843 to 1,919 s each on 4 vCPUs (AMD EPYC).", "r²SCAN relaxation of the glass in the DFT code, 6 runs (95 atoms): 314 to 1,326 s each on 16 vCPUs (Intel Xeon).", "levels of the glass in the DFT code, once with HSE06 and twice with dielectric-dependent PBE0, 6 runs (95 atoms): 331 to 660 s each on 16 vCPUs (Intel Xeon).", "melt and quench of the insulator on the channel with PET-MAD, 10 runs (269 atoms): 555 to 1,448 s each on 16 vCPUs (AMD EPYC, Intel Xeon).", "r²SCAN relaxation of the stack in the DFT code, 10 runs (365 atoms): 261 to 957 s each on 16 vCPUs (Intel Xeon)."]}